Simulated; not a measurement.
{"reaction": "[Mn(H₂O)₆]²⁺ + C₂H₃N₃ ⇌ [Mn(C₂H₃N₃)(H₂O)₅]²⁺ + H₂O", "what": "Binding of C₂H₃N₃, to give Mn(II) with 1 × 1,2,4-triazole, at a net charge of +2", "ligand": {"name": "1,2,4-triazole", "as_a_neutral_molecule": "C₂H₃N₃", "SMILES_without_its_movable_protons,_and_with_its_donors_numbered": "c1[n:3]c[n-:1][n:2]1"}, "about": "An equilibrium in water at 25 °C and infinite dilution, of the sort that decides what wet etches, cleans and polishes dissolve and keep in solution. A complex here has one central atom, and is given in its lowest form found, with whatever number of bound waters that has. Ions and ligands are crossed to fill series, so many of these species would really precipitate, polymerise or react further, or form too slowly to be seen, and none of that is considered.", "series": ["Binding of C₂H₃N₃, to give M(II) with 1 × 1,2,4-triazole, at a net charge of +2", "Binding of L, with a charge of 0, to give Mn(II) with 1 × L, at a net charge of +2", "Binding of C₂H₃N₃, to give Mn(II) with n × 1,2,4-triazole, at a net charge of +2"], "method": {"solvent": "There are two models of the water, both inside a continuum. The fuller one gives each solute 12 explicit outer waters, beyond any that are bound to its centre. The other has no outer waters. The continuum has no hydrogen bonds, and hydrates small or highly charged ions too weakly, so without outer waters a reaction that neutralises charge is often too favourable by many powers of ten.", "structures": "The learned potential OrbMol-v2, with a cheap continuum and corrections from DFT, searched the number of bound waters, the donors, the protons' places, the shape and the conformation. The lowest forms were then relaxed in B3LYP-D4 by PySCF, in C-PCM water with SMD's radii, with def2-SVP on H to F, def2-TZVP on heavier atoms (less the main groups' f functions), and diffuse functions on N, chalcogens and halogens. They were ranked by their free energy in ωB97M-V, the main method, less 8 kJ/mol for each bound water, which is our estimate of its gain from outer waters. The lowest was given outer waters, as were any close second and any likely form with one or two more bound waters, which may last only among outer ones. The lowest of those was then taken, by that method and the potential's vibrations, or by DFT's own where those were in doubt. It's used in every method. The model with no outer waters uses the form from which that cluster was begun, which needn't be its own lowest. Except under its clusters, a species is described below as it is with no outer waters.", "outer_waters": "The learned potential searched about 250 arrangements of the outer waters on that form, and B3LYP-D4 relaxed the whole of the likeliest cluster in which the solute keeps its protons and ligands. Its vibrations are from one-sided differences of DFT's forces, less the potential's estimate of their anharmonic error. A solute X has the chemical potential of X(H₂O)₁₂, less that of (H₂O)₁₂ at a twelfth of the liquid's concentration. One minimum so stands for the liquid's many arrangements. Bound waters may come off as it relaxes, which leaves more than 12 outer ones, and those further ones are subtracted at water's own chemical potential. The solute's conformation isn't searched again among the waters, so it may keep an inner hydrogen bond that they would really open. A free ligand, or an ion with only water's ligands, usually has the mean of two or three independent searches. Any CCSD(T) value with outer waters is ωB97M-V's, plus what CCSD(T) changes in the reaction without them, in which each proton is for this counted as H₃O⁺ less H₂O. There is none if a species has another form among the waters.", "free_energies": "All methods share the terms for nuclear motion: a rigid rotor with B3LYP-D4's unscaled harmonic vibrations, from differences of its forces, with Grimme's free-rotor entropy for modes under about 100 cm⁻¹. Small imaginary wavenumbers, which waters' nearly free turns often give, count as real. The terms include the spin's multiplicity and the symmetry number, which for a complex and its clusters is that of its donors on the nearest ideal polyhedron, halved if it's chiral and its ligand isn't. A linear complex has the whole molecule's, if that is larger. Other forms, conformers and orbital degeneracy aren't counted. Solutes are at 1 mol/L, and water is the pure liquid.", "energies": "Final energies are single points by PySCF, in the def2-TZVPD basis with density fitting, in SMD's continuum of water at 25 °C, with SMD18's radii for Br and I and at least 2 Å for each metal. Elements past Kr have def2's scalar-relativistic core potentials, and there is no other relativity, no spin–orbit coupling and no counterpoise correction. The second continuum is C-PCM, with 1.2 times the van der Waals radii (1.32 Å for H, and at least 2.4 Å for metals) and no surface tensions. The values in a vacuum are on the same structures. There most ions with two or more negative charges don't bind their last electrons, which only the basis holds in. Open shells are unrestricted. Several fillings of the centre's open shell were tried where its levels lie close.", "water": "With outer waters, a water molecule's chemical potential is the step from (H₂O)₁₂ to (H₂O)₁₃, by the means of about 16 searches of each. Without them, it's that of one molecule in the continuum, at 55.34 mol/L.", "properties": "Charges, spins and Wiberg's bond orders are of ωB97M-V's orbitals in SMD, in intrinsic atomic orbitals that are built on the free atoms' Hartree–Fock orbitals. The frontier levels are that calculation's too, where the lowest empty one is often a diffuse state, and the dipole is about the centre of mass.", "tests": "Of 464 species that were searched again with twice the starts, 13 came out over 14 kJ/mol lower with outer waters, which is 2.5 powers of ten in a constant, and 13 as much higher. The largest fall was 25 kJ/mol. Of 925 searches of outer waters on ions that had several, 1 ended over 25 kJ/mol above their middle one, or the lower of two. Such a stray is left out, but wouldn't be noticed in a complex with a ligand, which nearly always has only one. In 189 reactions with no outer waters, ωB97M-V/def2-QZVPPD was 2.9 kJ/mol from the main method on average (4.2% of their free energies' mean size). In 189 reactions with no outer waters, ωB97M-V by Psi4 was 0.9 kJ/mol from the main method on average (1.3% of their free energies' mean size).", "runs": "The runs below include those on rival forms, whose warnings needn't apply to the forms that are used."}, "results": [{"model": "with 12 outer waters", "equation": "[Mn(H₂O)₆]²⁺ + C₂H₃N₃ ⇌ [Mn(C₂H₃N₃)(H₂O)₅]²⁺ + H₂O", "known_error": "Against 553 binding constants that were measured, or follow from measured constants, ωB97M-V's values with 12 outer waters were 2.5 powers of ten off on average (50% of their mean size), with a mean error of +1.8. The other methods' average misses were: PBE0-D3(BJ) 3.3, r²SCAN-D4 2.9, CCSD(T) 2.5 (on 131). Between like-charged cases that differ only in the ion or the ligand, the 2741 changes were off by 67% of their measured mean size, and 92% of the 1754 of a power of ten or more had the right sign. Within one oxidation state, the 2708 changes were off by 67% of their measured mean size, and 92% of the 1736 of a power of ten or more had the right sign. The check of ωB97M-V, whose marks were 2 powers of ten, 50% and 85%, was missed. For the 270 with a ligand that we class, like this one, as binding by one donor, the mean error was +0.3, with a standard deviation of 1.9. For the 78 with this case's charges, the mean error was +2.4, with a standard deviation of 1.8. For the 22 with this ion, the mean error was +1.9, with a standard deviation of 3.3. Too few have this ligand to give an error for those.", "scatter": "Independent searches of one solute's outer waters scatter by about 6 kJ/mol, which here is a standard deviation of about 1.4 in the value.", "log₁₀ K of binding": {"ωB97M-V": 2.4, "PBE0-D3(BJ)": 2.7, "r²SCAN-D4": 2.6}, "agreement": "The 3 methods agree in sign, and span 0.3, or 13% of ωB97M-V's value. They share the structures and the model of the water, whose errors aren't in that spread."}, {"model": "with no outer waters", "equation": "[Mn(H₂O)₆]²⁺ + C₂H₃N₃ ⇌ [Mn(C₂H₃N₃)(H₂O)₅]²⁺ + H₂O", "known_error": "Against 553 binding constants that were measured, or follow from measured constants, ωB97M-V's values with no outer waters were 9.3 powers of ten off on average (185% of their mean size), with a mean error of +9.3. The other methods' average misses were: PBE0-D3(BJ) 10.0, r²SCAN-D4 10.1, LC-ωPBE-D3(BJ) 10.4, CCSD(T) 9.1 (on 188). Between like-charged cases that differ only in the ion or the ligand, the 2741 changes were off by 121% of their measured mean size, and 93% of the 1754 of a power of ten or more had the right sign. Within one oxidation state, the 2708 changes were off by 120% of their measured mean size, and 93% of the 1736 of a power of ten or more had the right sign. The check of ωB97M-V, whose marks were 2 powers of ten, 50% and 85%, was missed. For the 270 with a ligand that we class, like this one, as binding by one donor, the mean error was +6.9, with a standard deviation of 5.1. For the 78 with this case's charges, the mean error was +4.3, with a standard deviation of 3.5. For the 22 with this ion, the mean error was +7.7, with a standard deviation of 5.3. Too few have this ligand to give an error for those.", "log₁₀ K of binding": {"ωB97M-V": -0.2, "PBE0-D3(BJ)": 0.4, "r²SCAN-D4": -0.2, "LC-ωPBE-D3(BJ)": 0.6}, "agreement": "The 4 methods differ in sign, and span 0.8. They share the structures and the model of the water, whose errors aren't in that spread.", "in_another_continuum": {"ωB97M-V in C-PCM": 2.4}}], "free_energy's_parts_kJ_per_mol": {"ωB97M-V energy in a vacuum": -139.0, "ωB97M-V SMD solvation": 122.4, "B3LYP-D4 nuclear motion, with spin and symmetry": 17.7, "total with no outer waters": 1.2, "ωB97M-V change to the model with outer waters": -14.7, "total with 12 outer waters": -13.5}, "species": [{"species": "[Mn(H₂O)₆]²⁺", "spin": "sextet", "spins_tried": ["sextet"], "ωB97M-V_⟨S²⟩": 8.752, "coordination_number": 6, "shape": "octahedral", "bonds_to_the_centre": [{"donor": "H₂O", "B3LYP-D4_lengths_Å": [2.21, 2.212, 2.213, 2.213, 2.215, 2.215], "ωB97M-V_bond_orders": [0.15, 0.15, 0.15, 0.15, 0.15, 0.15]}], "ωB97M-V_charges_e": {"Mn": 1.48, "H₂O, on average": 0.09}, "ωB97M-V_spin_on_the_centre": 4.81, "most_positive_proton": {"on": "O", "ωB97M-V_charge_e": 0.435, "B3LYP-D4_bond_length_Å": 0.971}, "ωB97M-V_levels_eV": {"highest filled": -10.016, "lowest empty": 0.285}, "ωB97M-V_dipole_D": 3.4, "ωB97M-V_SMD_solvation_energy_kJ_per_mol": -900.8, "B3LYP-D4_zero_point_energy_kJ_per_mol": 376.2, "symmetry_number": 24, "searched": {"relaxations by the learned potential": 264, "constitutions ranked by DFT": 10, "forms that DFT began to relax": 6}, "other_forms": [{"form": "[Mn(H₂O)₇]²⁺", "spin": "sextet", "shape": "capped trigonal prismatic", "donors": {"H₂O": 7}, "free_energy_above_it_with_no_outer_waters_kJ_per_mol": {"ωB97M-V": 15.7, "PBE0-D3(BJ)": 20.6, "r²SCAN-D4": 13.2, "LC-ωPBE-D3(BJ)": 22.6}}, {"form": "[Mn(H₂O)₅]²⁺", "spin": "sextet", "shape": "trigonal bipyramidal", "donors": {"H₂O": 5}, "free_energy_above_it_with_no_outer_waters_kJ_per_mol": {"ωB97M-V": 18.7, "PBE0-D3(BJ)": 15.2, "r²SCAN-D4": 19.7, "LC-ωPBE-D3(BJ)": 13.6}}], "forms_compared_with_outer_waters": {"about": "Each is from its own search, and as DFT left it. Their free energies are by ωB97M-V and the learned potential's vibrations, and are unsure by about 10 kJ/mol. ", "forms": [{"form": "[Mn(H₂O)₆]²⁺", "spin": "sextet", "shape": "octahedral", "donors": {"H₂O": 6}, "free_energy_kJ_per_mol": 0}, {"form": "[Mn(H₂O)₇]²⁺", "spin": "sextet", "shape": "capped trigonal prismatic", "donors": {"H₂O": 7}, "free_energy_kJ_per_mol": 14}]}, "its_clusters_with_outer_waters": [{"hydrogen_bonds_given_to_the_outer_waters": 12, "hydrogen_bonds_taken_from_them": 3, "ωB97M-V_charge_on_them_e": 0.6, "B3LYP-D4_bonds_to_the_centre_Å": {"H₂O": [2.188, 2.193, 2.224, 2.242, 2.256, 2.274]}, "ωB97M-V_chemical_potential_less_that_with_no_outer_waters_kJ_per_mol": -12.7}, {"hydrogen_bonds_given_to_the_outer_waters": 12, "hydrogen_bonds_taken_from_them": 4, "ωB97M-V_charge_on_them_e": 0.56, "B3LYP-D4_bonds_to_the_centre_Å": {"H₂O": [2.191, 2.219, 2.229, 2.239, 2.254, 2.256]}, "ωB97M-V_chemical_potential_less_that_with_no_outer_waters_kJ_per_mol": -19.8}]}, {"species": "C₂H₃N₃", "spin": "singlet", "the_ligands'_movable_protons_are_on": {"ring N (like atom 1)": 1}, "most_positive_proton": {"on": "N", "ωB97M-V_charge_e": 0.378, "B3LYP-D4_bond_length_Å": 1.02}, "ωB97M-V_most_negative_donor's_charge_e": -0.51, "ωB97M-V_levels_eV": {"highest filled": -10.079, "lowest empty": 1.347}, "ωB97M-V_dipole_D": 4.02, "ωB97M-V_SMD_solvation_energy_kJ_per_mol": -46.5, "B3LYP-D4_zero_point_energy_kJ_per_mol": 157.5, "symmetry_number": 1, "searched": {"relaxations by the learned potential": 132, "constitutions ranked by DFT": 2, "forms that DFT began to relax": 2}, "its_clusters_with_outer_waters": [{"hydrogen_bonds_given_to_the_outer_waters": 1, "hydrogen_bonds_taken_from_them": 3, "ωB97M-V_charge_on_them_e": -0.1, "ωB97M-V_chemical_potential_less_that_with_no_outer_waters_kJ_per_mol": 20.5}, {"hydrogen_bonds_given_to_the_outer_waters": 1, "hydrogen_bonds_taken_from_them": 3, "ωB97M-V_charge_on_them_e": -0.1, "ωB97M-V_chemical_potential_less_that_with_no_outer_waters_kJ_per_mol": 21.4}, {"hydrogen_bonds_given_to_the_outer_waters": 1, "hydrogen_bonds_taken_from_them": 2, "ωB97M-V_charge_on_them_e": -0.1, "ωB97M-V_chemical_potential_less_that_with_no_outer_waters_kJ_per_mol": 20.8}]}, {"species": "[Mn(C₂H₃N₃)(H₂O)₅]²⁺", "spin": "sextet", "spins_tried": ["sextet"], "ωB97M-V_⟨S²⟩": 8.752, "coordination_number": 6, "shape": "octahedral", "opposite_each_other": ["H₂O and H₂O", "H₂O and H₂O", "H₂O and ring N (like atom 1) of C₂H₃N₃"], "bonds_to_the_centre": [{"donor": "ring N (like atom 1) of C₂H₃N₃", "B3LYP-D4_lengths_Å": [2.209], "ωB97M-V_bond_orders": [0.19]}, {"donor": "H₂O", "B3LYP-D4_lengths_Å": [2.211, 2.214, 2.227, 2.233, 2.246], "ωB97M-V_bond_orders": [0.15, 0.15, 0.14, 0.14, 0.14]}], "ωB97M-V_charges_e": {"Mn": 1.46, "C₂H₃N₃": 0.17, "H₂O, on average": 0.07}, "ωB97M-V_spin_on_the_centre": 4.81, "the_ligands'_movable_protons_are_on": {"ring N (like atom 3)": 1}, "most_positive_proton": {"on": "O", "ωB97M-V_charge_e": 0.435, "B3LYP-D4_bond_length_Å": 0.971}, "ωB97M-V_levels_eV": {"highest filled": -9.607, "lowest empty": 0.39}, "ωB97M-V_dipole_D": 4.3, "ωB97M-V_SMD_solvation_energy_kJ_per_mol": -794.1, "B3LYP-D4_zero_point_energy_kJ_per_mol": 476.3, "symmetry_number": 4, "searched": {"relaxations by the learned potential": 528, "constitutions ranked by DFT": 55, "forms that DFT began to relax": 10}, "other_forms": [{"form": "[Mn(C₂H₃N₃)(H₂O)₆]²⁺", "spin": "sextet", "shape": "pentagonal bipyramidal", "donors": {"ring N (like atom 1) of C₂H₃N₃": 1, "H₂O": 6}, "the_ligands'_movable_protons_are_on": {"ring N (like atom 3)": 1}, "free_energy_above_it_with_no_outer_waters_kJ_per_mol": {"ωB97M-V": 22.6, "PBE0-D3(BJ)": 26.8, "r²SCAN-D4": 20.7, "LC-ωPBE-D3(BJ)": 28.9}}, {"form": "[Mn(C₂H₃N₃)(H₂O)₄]²⁺", "spin": "sextet", "shape": "trigonal bipyramidal", "donors": {"ring N (like atom 1) of C₂H₃N₃": 1, "H₂O": 4}, "the_ligands'_movable_protons_are_on": {"ring N (like atom 3)": 1}, "free_energy_above_it_with_no_outer_waters_kJ_per_mol": {"ωB97M-V": 17.1, "PBE0-D3(BJ)": 13.4, "r²SCAN-D4": 17.1, "LC-ωPBE-D3(BJ)": 11.8}}], "B3LYP-D4_harmonic_wavenumbers_cm⁻¹": "9 38 42 48 55 72 75 83 86 101 106 110 113 136 143 176 191 223 270 280 282 297 313 323 332 333 341 484 488 493 496 498 629 695 700 765 882 906 979 987 1067 1122 1145 1228 1343 1438 1541 1566 1572 1576 1578 1579 1580 3285 3290 3436 3577 3752 3753 3754 3754 3801 3828 3828 3829 3832", "B3LYP-D4_atoms_Å": "Mn 0.000 0.000 0.000; C -3.216 -2.774 -0.086; N -3.373 -2.395 -1.383; C -2.425 -1.461 -1.623; N -1.724 -1.278 -0.524; N -2.222 -2.108 0.450; H -3.834 -3.520 0.412; H -2.278 -0.952 -2.574; O 1.743 1.104 0.802; O 0.145 0.986 -1.974; O 1.431 -1.523 -0.772; O -0.196 -1.060 1.971; O -1.352 1.672 0.602; H 1.825 1.173 1.767; H -0.991 2.326 1.221; H -0.388 -0.510 2.746; H 1.098 -2.431 -0.856; H 0.969 0.886 -2.478; H -4.068 -2.745 -2.044; H 2.280 -1.602 -0.307; H -0.087 1.927 -2.035; H -1.002 -1.609 1.820; H -2.216 1.421 0.968; H 1.900 2.001 0.464", "its_clusters_with_outer_waters": [{"hydrogen_bonds_given_to_the_outer_waters": 10, "hydrogen_bonds_taken_from_them": 4, "ωB97M-V_charge_on_them_e": 0.52, "B3LYP-D4_bonds_to_the_centre_Å": {"ring N (like atom 1) of C₂H₃N₃": [2.246], "H₂O": [2.201, 2.213, 2.233, 2.252, 2.281]}, "ωB97M-V_chemical_potential_less_that_with_no_outer_waters_kJ_per_mol": -19.1}], "the_first_cluster's_B3LYP-D4_atoms_Å": "Mn 0.000 0.000 0.000; C -3.003 -3.085 -0.648; N -2.705 -2.831 -1.944; C -1.769 -1.855 -1.920; N -1.504 -1.527 -0.672; N -2.287 -2.310 0.140; H -3.728 -3.827 -0.319; H -1.315 -1.415 -2.804; O 1.387 1.688 0.265; O -0.380 0.996 -2.017; O 1.574 -1.308 -0.894; O 0.485 -0.970 1.974; O -1.546 1.256 0.962; H 1.712 1.926 1.164; H -1.175 1.786 1.706; H -0.053 -0.641 2.739; H 1.375 -2.280 -0.848; H 0.430 0.846 -2.570; H -3.114 -3.289 -2.799; H 2.481 -1.190 -0.519; H -0.462 1.958 -1.932; H 0.304 -1.942 1.945; H -2.225 0.673 1.387; H 2.180 1.704 -0.321; O -3.137 -0.584 2.253; H -2.847 -1.319 1.668; H -2.493 -0.565 2.991; O 3.044 -0.390 2.672; H 3.349 -0.924 3.420; H 2.122 -0.697 2.469; O -1.860 -3.654 -6.199; H -1.372 -4.464 -6.418; H -1.172 -3.018 -5.943; O 1.004 -3.944 -0.673; H 0.342 -4.218 -1.326; H 0.529 -3.951 0.189; O -0.445 2.462 3.199; H -0.710 3.312 3.580; H 0.541 2.474 3.141; O 2.247 2.201 2.825; H 2.657 1.307 2.929; H 2.947 2.852 2.983; O -1.035 -0.054 4.028; H -0.869 0.914 3.913; H -0.777 -0.272 4.936; O 4.038 -0.749 0.161; H 4.763 -1.389 0.111; H 3.817 -0.648 1.121; O -3.702 -4.038 -4.191; H -4.534 -3.652 -4.505; H -3.057 -3.902 -4.929; O -0.311 -3.557 1.727; H -0.483 -4.151 2.472; H -1.187 -3.257 1.397; O 1.942 0.212 -3.198; H 1.840 -0.522 -2.552; H 2.603 0.782 -2.750; O 3.610 1.494 -1.333; H 3.963 0.727 -0.821; H 4.308 2.167 -1.332"}], "run_times": ["a search by a learned potential (OrbMol-v2, with a cheap continuum), with single points by B3LYP-D4 in C-PCM water in PySCF, 4 runs (3 to 27 atoms): 18 to 890 s each on 8 vCPUs (AMD EPYC).", "relaxation of the likeliest forms by B3LYP-D4 in C-PCM water, in PySCF, 3 runs (19 to 22 atoms): 229 to 803 s each on 8 vCPUs (AMD EPYC, Intel Xeon).", "a search by a learned potential (OrbMol-v2, with a cheap continuum), with single points and forces by B3LYP-D4 in C-PCM water in PySCF, 3 runs (22 to 27 atoms): 303 to 1,023 s each on 8 vCPUs (AMD EPYC).", "relaxation of the likeliest forms by B3LYP-D4 in C-PCM water, in PySCF, 2 runs (3 to 8 atoms): 17 to 44 s each on 4 vCPUs (AMD EPYC).", "vibrations by B3LYP-D4 in C-PCM water, in PySCF, 2 runs (3 to 8 atoms): 5 to 62 s each on 4 vCPUs (AMD EPYC).", "def2-TZVPD single points in PySCF, in four functionals in SMD water, and in ωB97M-V also in C-PCM and a vacuum, 11 runs (3 to 27 atoms): 11 to 1,345 s each on 4 vCPUs (AMD EPYC, Intel Xeon).", "vibrations by B3LYP-D4 in C-PCM water, in PySCF, 7 runs (16 to 27 atoms): 174 to 1,374 s each on 16 vCPUs (AMD EPYC, Intel Xeon).", "a search of outer waters by a learned potential (OrbMol-v2, with a cheap continuum), 8 runs (44 to 60 atoms): 606 to 1,579 s each on 32 vCPUs (AMD EPYC, Intel Xeon).", "relaxation with outer waters by B3LYP-D4 in C-PCM water, in PySCF, 7 runs (44 to 58 atoms): 395 to 1,452 s each on 16 vCPUs (AMD EPYC, Intel Xeon).", "def2-TZVPD single points in PySCF, in three functionals in SMD water, 5 runs (44 to 55 atoms): 509 to 1,376 s each on 16 vCPUs (AMD EPYC, Intel Xeon).", "def2-TZVPD single points in PySCF, in three functionals in SMD water, 3 runs (58 to 60 atoms): 956 to 1,209 s each on 32 vCPUs (AMD EPYC, Intel Xeon).", "vibrations with outer waters by B3LYP-D4 in C-PCM water, in PySCF, 13 runs (44 to 60 atoms): 1,163 to 3,030 s each on 32 vCPUs (AMD EPYC, Intel Xeon).", "relaxation of the likeliest forms by B3LYP-D4 in C-PCM water, in PySCF, 2 runs (24 to 27 atoms): 148 to 771 s each on 16 vCPUs (AMD EPYC, Intel Xeon).", "relaxation with outer waters by B3LYP-D4 in C-PCM water, in PySCF (60 atoms): 1,112 s on 32 vCPUs (AMD EPYC)."]}